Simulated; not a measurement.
{"formula": "BaSb2O4", "space_group": "C2/m", "property": "large polarons", "method": {"name": "r²SCAN+rVV10, by Fröhlich's model and Feynman's solution of it, from the band masses, the Born charges and the vibrations at Γ, with the response to a field in r²SCAN", "program": "dft", "known_error": "In our tests on six simple semiconductors and halides, the electrons' coupling lay within 20% of the value that follows from measurements in five (listed by Devreese, arXiv:cond-mat/0004497) and was half of it in CuCl (whose measured phonon we took from memory), and holes, edges of d or f bands and compounds of Pb, Bi or Po weren't tested."}, "notes": ["Spin–orbit coupling is left out. Where an edge is made of the levels of Sb, other than s levels, it can change that carrier's mass severalfold, and the other values change with the mass.", "Masses are in electron masses, at the polar phonons' energy from each band edge, and α is the Fröhlich coupling. The model leaves out short-range forces, which can trap a carrier whatever its α.", "Here k is in the reciprocal vectors of the cell that is given.", "The remaining notes are on the crystal's structure and ground state.", "The gap in r²SCAN+rVV10 is typically 20 to 30% too narrow, by our tests."], "structure": {"cell": {"a": 19.616, "b": 4.231, "c": 7, "beta": 95.86}, "sites": [["Ba", "4i", 0.2485, 0, 0.2486], ["Sb", "4i", 0.0901, 0, 0.7978], ["Sb", "4i", 0.4104, 0, 0.5788], ["O", "4i", 0.0959, 0, 0.5105], ["O", "4i", 0.185, 0, 0.8947], ["O", "4i", 0.3153, 0, 0.6173], ["O", "4i", 0.398, 0, 0.2879]], "relaxed_in": "r²SCAN+rVV10", "starting_structure": "a guess, made by putting other elements into another crystal's structure, and relaxing or resizing it with learned potentials"}, "values": {"electron_frohlich_coupling": 4.46, "electron_polaron_binding_meV": 225, "electron_polaron_mass_m_e": 5.2, "hole_frohlich_coupling": 5.17, "hole_polaron_binding_meV": 245, "hole_polaron_mass_m_e": null, "mean_longitudinal_polar_phonon_meV": 46}, "ground_state": {"method": "r²SCAN+rVV10", "program": "dft", "energy_above_hull_meV_per_atom": 7, "magnetic_order": "none"}, "notes_on_the_results": {"notes": ["ε∞ is 3.73 and ε₀ is 25.7, and 1/ε∞ − 1/ε₀, as a mean over directions, is 0.205. The longitudinal polar modes that screen most lie between 24 and 87 meV. One mean stands for them only roughly.", "Electrons, at the zone-boundary point k = (1, 0, −0.5): the conductivity mass is 1.4, and α uses ⟨√m⟩² = 1.5. Summed over the polar modes, α is 4.46, and with a mean phonon of 47 meV the length √(ħ/2mω) is 7.2 Å. The polaron is bound by 225 meV, and its mass is 5.2. With the band's anisotropy, the coupling adds to the polaron's mass, to first order, as α = 5.48 would in a round band. By direction and band, the masses run from about 0.63 to 2.9 or more, so one mass stands for them only roughly.", "Holes, at a point near k = (1, 0.33, 0): the conductivity mass is 1.5, and α uses ⟨√m⟩² = 2.1. Summed over the polar modes, α is 5.17, and with a mean phonon of 44 meV the length √(ħ/2mω) is 6.4 Å. The polaron is bound by 245 meV, and its mass is 15. With the band's anisotropy, the coupling adds to the polaron's mass, to first order, as α = 8.17 would in a round band. By direction and band, the masses run from about 0.56 to 20 or more, so one mass stands for them only roughly. The polaron's mass counts as no value, since at so strong a coupling it rises steeply with any error in α, and the carrier may trap itself. Many carriers would lie further from the edge than the band was followed, so the conductivity mass and the polaron's mass are rough. Another valley at a point near k = (0.83, 0, 0.3), 0.09 eV further from the gap, is left out.", "Each band within 0.12 eV of an edge is calculated out to 0.4 Å⁻¹ from it, and interpolated smoothly between the calculated directions. The conductivity mass is from the carriers' mean squared speed in those bands, by Boltzmann's weights. Their kT is set to two fifths of the phonons' energy, so that a parabolic band's current would be carried at that energy.", "For the coupling and the range of masses, a band is taken as a parabola in each direction, which understates α and the polaron's mass where it flattens further out. Where it doesn't reach the phonons' energy, the parabola is fitted where it comes nearest to that, and is rough. In the coupling, a split-off band counts by its Boltzmann factor at 300 K, or is left out if it's over 0.04 eV away and flat in some direction. A polaron's mass is the conductivity mass times the factor that Feynman's whole solution gives for the ellipsoid that best fits its band."]}, "run_times": {"this_property": ["r²SCAN+rVV10 finite-difference Γ-point phonons with their ground state (14 atoms, 36 k-points): 55 s on 16 vCPUs (AMD EPYC).", "r²SCAN DFPT permittivity and Born charges with their ground state (14 atoms, 36 k-points, further k-points of its own for the field's response): 22 s on 16 vCPUs (AMD EPYC).", "r²SCAN+rVV10 single point with band energies, 3 runs (14 atoms, 36 k-points): from 6 s (bands at 37 k-points) to 14 s (bands at 105 k-points) on 16 vCPUs, summing to 28 s.", "r²SCAN+rVV10 single point with band energies, 2 runs (14 atoms, 36 k-points): 27 s (bands at 12 k-points) and 31 s (bands at 22 k-points) on 4 vCPUs (Intel Xeon).", "r²SCAN+rVV10 single point with band energies (14 atoms, 36 k-points, bands at 11 k-points): 15 s on 4 vCPUs (Intel Xeon).", "Together these used 33 vCPU-minutes."]}}